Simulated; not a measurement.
{"what": "The passage of one Mg atom through monolayer 1H-MoSe₂ with one Se vacancy in the upper face.", "series": ["Metals through monolayer 1H-MoSe₂ with one Se vacancy in the upper face (the metal changes)", "Mg through openings in monolayer 1H-MoSe₂ (the opening changes)", "Mg through sheets with one chalcogen vacancy in the upper face (the sheet changes)"], "method": "Plane-wave PAW DFT in our DFT code, with a smooth cutoff about 450 eV, Gaussian smearing of 0.01 eV, a dipole correction and a search for lower electronic states at each minimum and top. Structures, and every value that names no other method, are from r²SCAN+rVV10 on Γ alone, at its own lattice constant. The values of HSE06+rVV10, rev-vdW-DF2, RPBE are single points at those structures, and not their own minima or saddles. HSE06's rVV10 has our DFT code's own fitted damping. RPBE has no dispersion. Each value under energies includes the change that r²SCAN+rVV10 gave on a Γ-centred 3×3 k-mesh. The periodic cell is neutral, with one guest, and the sheet free-standing, with no substrate, metal film or field. Energies are static, with no zero-point or thermal terms, and with collinear spin and no spin–orbit coupling.", "search": "The learned potential PET-MAD-S 1.6 proposed the structures: it dropped the atom on up to ten spots of each face (or of one, where they're alike) and put it at 16 random places in the sheet, all within 2.5 Å of the defect's middle, and relaxed 14 ways through, of which 3 had their minima relaxed in DFT. The minima and tops given here were then relaxed in r²SCAN+rVV10, with every atom free and the cell fixed, the tops by a climbing elastic band. The atom was also dropped into the widest channel in r²SCAN+rVV10 itself. The path is the lowest over all those hops, which may be joined through copies by symmetry. Hops that looked far lower than the highest weren't climbed. No path was tried on which the atom stays behind in place of one of the sheet's, so a lower route may exist.", "lab_check": "The barriers are unchecked, as we found no measured one for a metal's passage through a known opening. Against related measurements, mostly on supported sheets or bulk crystals, r²SCAN+rVV10 missed two of our marks. Taking a top under the free atom's energy plus 0.3 eV as passable, it gave 4 of 5 reported outcomes (3 of them inferred with DFT's help), but not the only one that was blocked, Au at bilayer silica. For K on graphene it gave a binding 46% (0.46 eV) stronger, and a height just over 7% lower, than those on graphite, against marks of 25% and 7%. It met our marks on 6 bond lengths in graphene's holes (1.2% off on average; 4 are EXAFS fits of N-doped carbon powders) and on adatoms' sites and magnetism (5 of 6 right, but not Co's site).", "known_errors": "The search can miss a lower path or minimum. A second one, with other random starts and twice the effort, moved 5 of 58 random cases' barriers by over 0.1 eV: one down by 0.4 eV (53%), and four up by 8 to 14%. Another learned potential led DFT to a barrier over 0.1 eV lower in 2 of 27 (by 4 to 5%), and to such a deeper minimum in 1 of 28 (by 7% of its binding). Cells about twice as large moved 10 barriers by 0.05 eV on average (1.5% of their mean, but 45% of the smallest), and their binding energies by up to 7%, though the cases that depend most on the k-mesh weren't among them. In 4 cases VASP, on the same structures, differed by up to 0.02 eV in the barrier (at most 8%) and up to 0.13 eV in the binding energy (29% of that one).", "definitions": "A minimum counts if the guest has pulled none of the sheet's atoms from its place and lies within 3.3 Å of the defect's axis, or else only where no other was found. A landing is the lowest such one that an atom dropped from that side relaxed into, which can lie within the sheet, or at which the proposed paths stopped at over 2.2 Å from the middle on that side, if the way from there has the same top. A barrier is the path's top over that landing, so it leaves out the energy to get away again afterwards. The binding energy is the free atom's and the empty sheet's, less that of the deepest minimum that counts, which needn't lie on the path. A height is over the sheet's middle plane, as that lies about the atom. The solid metal is hcp Mg.", "empty_sheet": {"cell": "Mo27Se53", "unstrained_lattice_constant_A": 3.304, "faces_are_alike": false, "widest_straight_channel_radius_to_the_nuclei_A": 1.83, "cell_moment_muB": {"r²SCAN+rVV10": 0.0, "HSE06+rVV10": 0.0, "rev-vdW-DF2": 0.0, "RPBE": 0.0}, "highest_filled_and_lowest_empty_level_from_the_upper_vacuum_eV": {"r²SCAN+rVV10": [-5.6, -4.42], "HSE06+rVV10": [-5.84, -4.23]}, "about": "This is the lowest form that was found from starts near the plain cut. One whose atoms have hopped to other sites could be lower.", "largest_move_as_the_opening_relaxed_A": 0.16}, "free_atom_moment_muB": {"r²SCAN+rVV10": 0.0, "HSE06+rVV10": 0.0, "rev-vdW-DF2": 0.0, "RPBE": 0.0}, "outcome": "In r²SCAN+rVV10 the cell's moment is 2 μB at the upper landing and 0 at the top, so the barrier assumes that the spin changes freely on the way.", "energies": {"barrier_from_above_eV": {"r²SCAN+rVV10": 4.17, "HSE06+rVV10": 4.25, "rev-vdW-DF2": 4.22, "RPBE": 4.19}, "barrier_from_below_eV": {"r²SCAN+rVV10": 2.97, "HSE06+rVV10": 2.8, "rev-vdW-DF2": 3.11, "RPBE": 3.07}, "binding_energy_eV": {"r²SCAN+rVV10": 2.04, "HSE06+rVV10": 2.3, "rev-vdW-DF2": 1.45, "RPBE": 1.14}, "top_over_the_free_atom_eV": {"r²SCAN+rVV10": 2.14, "HSE06+rVV10": 1.95, "rev-vdW-DF2": 2.77, "RPBE": 3.05}, "deepest_minimum_over_the_solid_metal_eV": {"r²SCAN+rVV10": -0.22}, "top_over_the_solid_metal_eV": {"r²SCAN+rVV10": 3.95}, "deepest_minimum_over_an_adatom_on_the_perfect_sheet_eV": {"r²SCAN+rVV10": -1.61, "HSE06+rVV10": -1.91, "rev-vdW-DF2": -1.11, "RPBE": -1.13}, "top_over_an_adatom_on_the_perfect_sheet_eV": {"r²SCAN+rVV10": 2.56, "HSE06+rVV10": 2.34, "rev-vdW-DF2": 3.11, "RPBE": 3.06}}, "agreement": {"barrier_from_above": "The 4 functionals span 0.08 eV (2% of r²SCAN+rVV10's value), and agree on the sign.", "binding_energy": "The 4 functionals span 1.16 eV (57% of r²SCAN+rVV10's value), and agree on the sign.", "top_over_the_free_atom": "The 4 functionals span 1.10 eV (51% of r²SCAN+rVV10's value), and agree on the sign."}, "rates": {"about": "log₁₀ of the passages a second of an atom at the upper landing, by Arrhenius's law with an assumed, and not calculated, attempt frequency of 10¹³ per second. It leaves out getting away on the far side, and the atom's leaving by easier ways.", "at_100_C": {"r²SCAN+rVV10": -43.3, "HSE06+rVV10": -44.4, "rev-vdW-DF2": -44.0, "RPBE": -43.6, "spread_in_decades": 1.1}, "at_400_C": {"r²SCAN+rVV10": -18.2, "HSE06+rVV10": -18.8, "rev-vdW-DF2": -18.6, "RPBE": -18.4, "spread_in_decades": 0.6}}, "landing_from_above": {"height_A": 2.03, "nearest_neighbours_A": {"Mo": [2.8, 2.8, 2.8]}, "guest_hirshfeld_moment_muB": 0.08, "guest_bader_charge_e": 1.49, "largest_move_of_a_sheet_atom_A": 0.1, "cell_moment_muB": {"r²SCAN+rVV10": 2.0, "HSE06+rVV10": 2.0, "rev-vdW-DF2": 2.0, "RPBE": 2.0}, "highest_filled_and_lowest_empty_level_from_the_upper_vacuum_eV": {"r²SCAN+rVV10": [-4.99, -4.09], "HSE06+rVV10": [-5.38, -3.92]}}, "landing_from_below": {"height_A": -3.46, "nearest_neighbours_A": {"Se": [2.67, 2.68, 2.69]}, "guest_hirshfeld_moment_muB": 0.66, "guest_bader_charge_e": 1.04, "largest_move_of_a_sheet_atom_A": 0.12, "cell_moment_muB": {"r²SCAN+rVV10": 0.0, "HSE06+rVV10": 0.0, "rev-vdW-DF2": 0.0, "RPBE": 0.0}, "highest_filled_and_lowest_empty_level_from_the_upper_vacuum_eV": {"r²SCAN+rVV10": [-4.97, -4.32], "HSE06+rVV10": [-5.23, -4.18]}}, "top_of_the_path": {"height_A": -2.64, "nearest_neighbours_A": {"Se": [2.4, 2.5, 2.5], "Mo": [2.86]}, "guest_hirshfeld_moment_muB": 0.06, "guest_bader_charge_e": 1.6, "sheet_bonds_opened": ["Mo–Se from 2.49 to 4.01 Å"], "largest_move_of_a_sheet_atom_A": 1.08, "cell_moment_muB": {"r²SCAN+rVV10": 0.0, "HSE06+rVV10": 2.0, "rev-vdW-DF2": 2.0, "RPBE": 0.0}, "about_the_moments": "On the finer k-mesh r²SCAN+rVV10 gives the cell 2.0 μB, so these moments, and the splitting of any levels, come partly from the coarser one.", "highest_filled_and_lowest_empty_level_from_the_upper_vacuum_eV": {"r²SCAN+rVV10": [-5.21, -4.86], "HSE06+rVV10": [-5.44, -4.69]}, "energy_of_bending_the_sheet_alone_eV": 4.58}, "path": {"about": "From above to below, in r²SCAN+rVV10, without the finer mesh. Energies count from the landing from above, and the images' include the smearing's entropy.", "steps": [{"minimum_eV": 0.0, "height_A": 2.03, "nearest_neighbours_A": {"Mo": [2.8, 2.8, 2.8]}}, {"hop": "climbed", "top_eV": 4.15, "images_height_A": [2.03, 1.84, 1.68, 1.28, 0.87, -0.29, -1.68, -2.64, -3.46], "images_eV": [0.0, 0.65, 1.62, 2.43, 3.1, 3.79, 4.1, 4.15, 1.22], "images_cell_moment_muB": [2.0, 2.0, 2.0, 0.0, 2.0, 2.0, 0.0, 0.0, 0.0]}, {"minimum_eV": 1.22, "height_A": -3.46, "nearest_neighbours_A": {"Se": [2.67, 2.68, 2.69]}}], "crosses_this_far_from_the_axis_A": 1.1, "higher_paths_tops_eV": [4.22, 4.22]}, "structures": {"about": "Cartesian positions in Å, from r²SCAN+rVV10, of the guest and of 24 of the sheet's atoms about its way.", "cell": [[14.866, 8.583, 0.0], [-14.866, 8.583, 0.0], [0.0, 0.0, 17.0]], "empty": ["Mo 3.26 -1.88 -0.04", "Mo 1.57 0.90 -0.10", "Se 3.19 0.00 1.62", "Se 3.29 0.02 -1.70", "Mo 4.93 0.95 0.00", "Mo -1.57 0.90 -0.10", "Se 0.00 0.00 -1.81", "Se -1.60 2.76 1.62", "Se -1.66 2.84 -1.70", "Mo 0.00 3.77 -0.04", "Se 1.60 2.76 1.62", "Se 1.66 2.84 -1.70", "Mo 3.29 3.79 0.00", "Se 4.94 2.85 1.67", "Se 4.96 2.86 -1.64", "Mo -3.26 -1.88 -0.04", "Se -1.59 -2.76 1.62", "Se -1.63 -2.86 -1.70", "Mo 1.64 -4.75 0.00", "Mo 0.00 -1.81 -0.10", "Se 1.59 -2.76 1.62", "Se 1.63 -2.86 -1.70", "Se -3.19 0.00 1.62", "Se -3.29 0.02 -1.70"], "landing_from_above": ["Mg 0.00 0.01 1.93", "Mo 3.29 -1.90 -0.03", "Mo 1.66 0.96 -0.12", "Se 3.23 -0.01 1.63", "Se 3.33 -0.01 -1.71", "Mo 4.94 0.95 0.00", "Mo -1.66 0.96 -0.11", "Se 0.00 0.00 -1.75", "Se -1.61 2.80 1.63", "Se -1.66 2.89 -1.71", "Mo 0.00 3.80 -0.03", "Se 1.61 2.80 1.63", "Se 1.66 2.89 -1.71", "Mo 3.29 3.80 0.00", "Se 4.94 2.85 1.66", "Se 4.96 2.86 -1.64", "Mo -3.29 -1.90 -0.03", "Se -1.62 -2.79 1.63", "Se -1.67 -2.88 -1.71", "Mo 1.65 -4.75 0.00", "Mo 0.00 -1.91 -0.11", "Se 1.62 -2.79 1.64", "Se 1.67 -2.88 -1.71", "Se -3.23 -0.01 1.63", "Se -3.33 -0.01 -1.71"], "landing_from_below": ["Mg 1.69 0.99 -3.59", "Mo 3.28 -1.91 -0.05", "Mo 1.65 0.89 -0.18", "Se 3.21 0.00 1.59", "Se 3.38 -0.03 -1.75", "Mo 4.95 0.96 -0.02", "Mo -1.65 0.91 -0.14", "Se -0.04 -0.01 -1.81", "Se -1.62 2.75 1.59", "Se -1.69 2.88 -1.72", "Mo -0.03 3.79 -0.04", "Se 1.61 2.73 1.56", "Se 1.66 2.92 -1.73", "Mo 3.31 3.80 -0.02", "Se 4.94 2.84 1.65", "Se 4.98 2.88 -1.67", "Mo -3.28 -1.89 -0.03", "Se -1.59 -2.75 1.62", "Se -1.64 -2.87 -1.69", "Mo 1.64 -4.75 0.01", "Mo 0.00 -1.81 -0.10", "Se 1.60 -2.75 1.61", "Se 1.63 -2.88 -1.70", "Se -3.20 0.00 1.62", "Se -3.35 0.01 -1.72"], "top_of_the_path": ["Mg 1.57 0.91 -2.81", "Mo 3.32 -1.96 -0.07", "Mo 2.50 1.44 -0.16", "Se 3.33 -0.08 1.63", "Se 3.60 -0.20 -1.86", "Mo 5.10 0.76 0.01", "Mo -1.68 0.81 -0.27", "Se -0.45 -0.26 -2.27", "Se -1.57 2.64 1.51", "Se -1.68 2.86 -1.74", "Mo -0.04 3.85 -0.07", "Se 1.59 2.92 1.63", "Se 1.62 3.22 -1.86", "Mo 3.21 4.04 0.01", "Se 4.87 2.81 1.62", "Se 4.84 2.79 -1.55", "Mo -3.35 -1.93 -0.10", "Se -1.64 -2.74 1.55", "Se -1.75 -2.99 -1.77", "Mo 1.62 -4.73 0.00", "Mo -0.14 -1.86 -0.27", "Se 1.50 -2.68 1.51", "Se 1.64 -2.88 -1.74", "Se -3.19 -0.05 1.55", "Se -3.47 -0.02 -1.77"]}, "run_times": ["relaxation with r²SCAN+rVV10 in our DFT code (3 atoms): 7 s on 8 vCPUs (AMD EPYC).", "starting structures, relaxed by the learned potential PET-MAD-S 1.6 (80 atoms): 46 s on 4 vCPUs (AMD EPYC).", "r²SCAN+rVV10 relaxations in our DFT code, with searches for lower electronic states, 24 runs (80 to 81 atoms): 147 to 1,165 s each on 16 vCPUs (AMD EPYC, Intel Xeon).", "a search for resting places and paths, by the learned potential PET-MAD-S 1.6 (81 atoms): 734 s on 8 vCPUs (Intel Xeon).", "r²SCAN+rVV10 climbing elastic band in our DFT code, with a search for lower electronic states at its top, 4 runs (81 atoms): 4,144 to 7,861 s each on 16 vCPUs (Intel Xeon, Intel Xeon 6975P-C).", "single points in our DFT code, with searches for lower electronic states, by r²SCAN+rVV10, rev-vdW-DF2, RPBE, 5 runs (1 to 81 atoms): 26 to 2,527 s each on 16 vCPUs (AMD EPYC, Intel Xeon).", "HSE06+rVV10 single point in our DFT code, started from r²SCAN+rVV10's, with searches for lower electronic states, 5 runs (1 to 81 atoms): 22 to 93 s each on one H100.", "single points in our DFT code, with searches for lower electronic states, by r²SCAN+rVV10 (80 atoms): 370 s on 16 vCPUs (AMD EPYC).", "r²SCAN+rVV10 relaxation of the solid metal in our DFT code (2 atoms): 8 s on 8 vCPUs (AMD EPYC)."]}